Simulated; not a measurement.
{"formula": "Sb2Se3", "space_group": "Pnma", "property": "a dopant's or impurity's charge states, levels and formation energy", "of": {"defect": "Sc on Sb's site", "site": ["Sb", "4c", 0.3552, 0.25, 0.9615]}, "series": ["Guests on Sb's site in Sb2Se3 (Pnma)", "Sc on Sb's site in different crystals"], "results": {"r²SCAN+rVV10": {"method": {"name": "r²SCAN+rVV10 supercell at one k-point, searched from several starting structures in PBEsol, corrected for its size, and set against HSE06's band edges, with the energies of the states that are stable or nearly so from a larger supercell of 120 atoms at four k-points", "program": "VASP 6.6.1 for the supercells and the alignment of the band edges, and our DFT code for the host's permittivities, gap in HSE06 and competing phases, with our own scripts for the search, the relaxations and the size correction", "known_error": "As it's run here, against 16 measured levels of s and p elements on a site (12 in Si or Ge), this method was 0.09 eV off on average, or 7% of the gap (34% at worst), where guessing mid-gap is 31% off. That passed our mark. It gave no value for 2 more. The tests of the method as it's run here weren't blind: the calculation, and our rules for which values count, were refined after results on those cases had been seen, though nothing was fitted to them. Formation energies were checked only for 8 interstitial 3d metals in Si, and were 0.43 eV (16%) from measured ones on average, and mostly too low.", "formation_energies": "They are VASP's, all lowered by 0.03 eV, which is our DFT code's difference from it on single points at a charge of 0, each with its own elements. That is because VASP's PAW files here are lighter."}, "values": {"host_band_gap_in_HSE06_eV": 1.41, "stable_charges": [2, 0], "further_charges_may_be_stable": true, "transition_levels": [{"charges": "+2/0", "above_valence_band_eV": 0.19, "below_conduction_band_eV": 1.22}], "formation_energy_with_fermi_level_at_valence_band_top_eV": {"+2": 0.25, "0": 0.63}, "formation_energy_with_fermi_level_in_mid_gap_eV": 0.63, "growth_for_these_energies": {"favours_the_defect": "most", "chemical_potentials_from_elements_at_0_K_eV": {"Sc": -4.23, "Sb": 0.0}, "in_equilibrium_with": ["solid Sc₂Se₃ from the Materials Project"]}}, "bader_charges": {"method": "Bader's partition of r²SCAN+rVV10's density in our DFT code, on VASP's structures and spins, in units of e. They are usually much smaller than formal charges.", "by_the_cell's_charge": {"+2": {"guest": 1.78, "atom_that_it_replaces": 1.0, "nearest_neighbours": [{"element": "Se", "count": 7, "mean_charge": -0.67, "in_the_perfect_crystal": -0.67}]}, "0": {"guest": 1.77, "atom_that_it_replaces": 1.0, "nearest_neighbours": [{"element": "Se", "count": 5, "mean_charge": -0.82, "in_the_perfect_crystal": -0.67}]}}}, "second_code": {"method": "Our DFT code repeated the stable states in r²SCAN+rVV10 as single points on VASP's structures and spins, with its own PAW files and its own energies of the elements. It then searched each for a lower electronic state, with the spin free and the atoms held. The structures, the band edges, any change in a larger supercell and any hydrogen-like estimate are taken from the first calculation, so those aren't checked.", "levels_above_valence_band": {"(+2/0)": {"VASP_eV": 0.19, "dft_eV": 0.2, "difference_as_percent_of_the_gap": 0.8}}, "formation_energy_from_the_elements_in_mid_gap": {"VASP_eV": -3.57, "dft_eV": -3.6, "difference_as_percent": -0.7}, "search_by_charge": {"+2": "It found no state more than 0.05 eV lower.", "0": "It found no state more than 0.05 eV lower."}}}, "HSE06": {"method": {"name": "HSE06 supercell at one k-point, with the atoms relaxed from where r²SCAN+rVV10 left them after a search in PBEsol, and corrected for its size, with r²SCAN+rVV10's changes of energy in a larger supercell of 120 atoms at four k-points", "program": "Our DFT code, after the semilocal runs in VASP 6.6.1, with our own scripts for the search, the relaxations and the size correction", "known_error": "As it's run here, against 18 measured levels of s and p elements on a site (13 in Si or Ge), this method was 0.08 eV off on average, or 9% of the gap (36% at worst), and mostly too high, where guessing mid-gap is 32% off. That passed our mark. The tests of the method as it's run here weren't blind: the calculation, and our rules for which values count, were refined after results on those cases had been seen, though nothing was fitted to them."}, "values": {"host_band_gap_eV": 1.44, "stable_charges": [2, 0], "further_charges_may_be_stable": true, "transition_levels": [{"charges": "+2/0", "above_valence_band_eV": 0.28, "below_conduction_band_eV": 1.17}]}}, "DD-RSH-CAM": {"method": {"name": "DD-RSH-CAM supercell at one k-point, with the atoms relaxed from where r²SCAN+rVV10 left them after a search in PBEsol, and corrected for its size, with r²SCAN+rVV10's changes of energy in a larger supercell of 120 atoms at four k-points", "program": "Our DFT code, after the semilocal runs in VASP 6.6.1, with our own scripts for the search, the relaxations and the size correction", "known_error": "As it's run here, against 16 measured levels of s and p elements on a site (13 in Si or Ge), this method was 0.10 eV off on average, or 10% of the gap (42% at worst), and mostly too high, where guessing mid-gap is 31% off. That passed our mark. It gave no value for 2 more. The tests of the method as it's run here weren't blind: the calculation, and our rules for which values count, were refined after results on those cases had been seen, though nothing was fitted to them."}, "values": {"host_band_gap_eV": 1.37, "stable_charges": [2, 0], "further_charges_may_be_stable": true, "transition_levels": [{"charges": "+2/0", "above_valence_band_eV": 0.23, "below_conduction_band_eV": 1.14}]}}}, "agreement": "The functionals r²SCAN+rVV10, HSE06 and DD-RSH-CAM agree that this defect can turn positive (a donor level), and that it is stable at a charge of +2 and 0. A level counts here however deep it is, and needn't dope the crystal. Further charges may be stable in each. The one level that can be compared is (+2/0): r²SCAN+rVV10, HSE06 and DD-RSH-CAM put it 13%, 19% and 17% of the way up their gaps, and differ by 6% of the gap. These results aren't independent: the hybrids start from r²SCAN+rVV10's structures and spins, or from each other's, and try no other charge, and r²SCAN+rVV10 takes HSE06's band edges.", "formation_energy_from_the_elements_in_mid_gap": {"about": "The guest comes from its element at 0 K, and any atom that it replaces returns to its own, so no compound limits their chemical potentials. The Fermi level is in the middle of HSE06's gap, and each method has its own lowest charge there. The elements have r²SCAN's structures and magnetic orders in each method, but for weak moments and moves worth under 0.05 eV, and any change that r²SCAN found in a larger supercell is added in each. Unless it's noted otherwise, the r²SCAN and rev-vdW-DF2 values are VASP's, shifted by our DFT code's difference from it on single points in r²SCAN. The HSE06 value comes from the same code and supercells as its levels, with no dispersion forces. The rev-vdW-DF2 value comes from single points in VASP on r²SCAN's structures and spins, at each charge within 0.5 eV of the lowest in r²SCAN. HSE06's and rev-vdW-DF2's formation energies haven't been checked against measurements. HSE06's value rests on elemental Sc, and a hybrid is poorly suited to a metal with partly filled d bands.", "r²SCAN+rVV10": {"program": "VASP, shifted towards our DFT code", "charge": 0, "energy_eV": -3.6}, "HSE06": {"program": "our DFT code", "charge": 0, "energy_eV": -3.71, "by_charge_with_fermi_level_at_valence_band_top_eV": {"+2": -4.26, "0": -3.71}}, "rev-vdW-DF2": {"program": "VASP, shifted towards our DFT code", "charge": 0, "energy_eV": -3.12}, "agreement": {"on_the_sign": "they agree", "spread_eV": 0.59, "spread_as_percent_of_the_mean_size": 17}}, "explaining_quantities": {"about": "These are for the first supercell, and the charges that came out stable, except those whose energy is only an estimate. Each functional relaxes from the last one's structure, and stops once it's predicted to gain under 8 meV more (16 in r²SCAN, after its first step), so distances may be a few hundredths of an Å off its own minimum, or still the last one's. One k-point can split bonds that should be equal, by as much as 6% for a soft centre in a narrow gap, and so a splitting of that size doesn't show a real distortion. A guest's move off its site may be false too. Orbitals are Kohn–Sham ones at the supercell's one k-point, which misses the band edges, and count from that functional's own valence-band top with no correction for the cell's charge, so they aren't transition levels. The nearest atoms needn't all be bonded.", "host_band_edges_on_r²SCAN+rVV10's_structure_with_the_mean_potentials_aligned": {"r²SCAN+rVV10": {"valence_band_top_eV": 0.0, "conduction_band_bottom_eV": 1.09}, "HSE06": {"valence_band_top_eV": -0.21, "conduction_band_bottom_eV": 1.21}}, "host_static_permittivity_in_r²SCAN_principal_values": [12.8, 101.4, 108.6], "r²SCAN+rVV10": {"moments_and_shares": "within VASP's atomic spheres", "nearest_atoms_of_the_replaced_atom_Å": {"Se": [2.6, 2.8, 2.81, 2.99, 3.01]}, "by_charge": {"+2": {"nearest_atoms_Å": {"Se": [2.68, 2.74, 2.8, 2.86, 2.89, 2.92, 2.96]}, "guest_off_its_site_Å": 0.79, "largest_move_of_a_host_atom_Å": 0.83, "the_cell's_moment_μB": 0, "highest_filled_orbital": {"eV": -0.1, "percent_on_the_guest": 0}, "lowest_empty_orbital": {"eV": 1.25, "percent_on_the_guest": 8}}, "0": {"nearest_atoms_Å": {"Se": [2.55, 2.74, 2.74, 2.75, 2.75]}, "guest_off_its_site_Å": 0.26, "largest_move_of_a_host_atom_Å": 0.2, "the_cell's_moment_μB": 0, "highest_filled_orbital": {"eV": -0.12, "percent_on_the_guest": 0}, "lowest_empty_orbital": {"eV": 1.35, "percent_on_the_guest": 2}}}}, "HSE06": {"moments_and_shares": "Hirshfeld's and Voronoi's, in our DFT code", "nearest_atoms_of_the_replaced_atom_Å": {"Se": [2.58, 2.79, 2.8, 2.97, 2.99]}, "by_charge": {"+2": {"nearest_atoms_Å": {"Se": [2.66, 2.71, 2.78, 2.87, 2.9, 2.9, 2.95]}, "guest_off_its_site_Å": 0.77, "largest_move_of_a_host_atom_Å": 0.81, "the_cell's_moment_μB": 0, "highest_filled_orbital": {"eV": -0.11, "percent_on_the_guest": 0}, "lowest_empty_orbital": {"eV": 1.7, "percent_on_the_guest": 1}}, "0": {"nearest_atoms_Å": {"Se": [2.53, 2.73, 2.73, 2.73, 2.73]}, "guest_off_its_site_Å": 0.28, "largest_move_of_a_host_atom_Å": 0.22, "the_cell's_moment_μB": 0, "highest_filled_orbital": {"eV": -0.13, "percent_on_the_guest": 0}, "lowest_empty_orbital": {"eV": 1.76, "percent_on_the_guest": 1}}}}, "DD-RSH-CAM": {"moments_and_shares": "Hirshfeld's and Voronoi's, in our DFT code", "nearest_atoms_of_the_replaced_atom_Å": {"Se": [2.58, 2.79, 2.8, 2.98, 3.0]}, "by_charge": {"+2": {"nearest_atoms_Å": {"Se": [2.67, 2.72, 2.79, 2.86, 2.89, 2.9, 2.95]}, "guest_off_its_site_Å": 0.77, "largest_move_of_a_host_atom_Å": 0.82, "the_cell's_moment_μB": 0, "highest_filled_orbital": {"eV": -0.11, "percent_on_the_guest": 0}, "lowest_empty_orbital": {"eV": 1.62, "percent_on_the_guest": 1}}, "0": {"nearest_atoms_Å": {"Se": [2.54, 2.73, 2.73, 2.73, 2.74]}, "guest_off_its_site_Å": 0.27, "largest_move_of_a_host_atom_Å": 0.22, "the_cell's_moment_μB": 0, "highest_filled_orbital": {"eV": -0.13, "percent_on_the_guest": 0}, "lowest_empty_orbital": {"eV": 1.68, "percent_on_the_guest": 1}}}}}, "structure": {"host": {"relaxed_in": "r²SCAN+rVV10", "relaxed_by": "our DFT code", "cell": {"a": 12.011, "b": 3.989, "c": 11.609}, "sites": [["Sb", "4c", 0.0304, 0.25, 0.171], ["Sb", "4c", 0.3552, 0.25, 0.9615], ["Se", "4c", 0.0531, 0.25, 0.6286], ["Se", "4c", 0.2104, 0.25, 0.3061], ["Se", "4c", 0.3721, 0.25, 0.5542]], "starting_structure": "a measured one from the Crystallography Open Database"}, "defect_in_r²SCAN+rVV10": {"supercell_vectors_Å": [[0.0, 0.0, -11.609], [0.0, -11.966, 0.0], [-12.011, 0.0, 0.0]], "the_16_nearest_atoms_from_the_guest_by_charge_Å": {"+2": [["Se", 0.32, 1.7, -2.05], ["Se", 1.44, -1.8, 1.47], ["Se", 2.27, 0.4, -1.6], ["Se", -2.21, -1.76, 0.43], ["Se", -2.11, 1.94, 0.36], ["Se", -0.42, -1.81, -2.25], ["Se", 1.53, 2.09, 1.43], ["Se", -1.26, 0.14, 3.36], ["Sb", -3.44, 0.15, 1.84], ["Sb", 0.37, -3.88, -0.68], ["Sb", 0.59, 4.08, -0.39], ["Sb", 3.86, -1.81, 0.5], ["Sb", 2.54, 0.09, 3.69], ["Sb", 3.93, 2.15, 0.32], ["Sb", 1.77, -1.77, -3.78], ["Sb", -4.09, -1.8, -2.14]], "0": [["Se", 2.28, 0.0, -1.16], ["Se", -1.06, 1.89, -1.68], ["Se", -1.06, -1.9, -1.67], ["Se", 0.76, -1.89, 1.84], ["Se", 0.77, 1.9, 1.83], ["Se", -2.95, 1.91, 1.09], ["Se", -2.97, -2.01, 1.1], ["Sb", 3.18, -1.97, 0.85], ["Sb", 3.19, 1.99, 0.83], ["Sb", -0.29, 3.96, 0.02], ["Sb", 1.06, 1.95, -3.3], ["Sb", -0.3, -3.98, 0.01], ["Sb", 1.05, -2.0, -3.3], ["Se", -2.02, -0.02, 4.03], ["Se", 2.09, 4.0, -1.05], ["Se", 2.09, -4.0, -1.04]]}}}, "notes": {"on all the methods": ["Charges from +2 to −2 were calculated, in a supercell of 60 atoms whose images lie 11.6 Å apart. There, at one mean-value k-point, away from Γ, VASP relaxed 78 defect structures with PBEsol, and then, with r²SCAN+rVV10, the best at each charge that the defect held. A relaxation stops, often at its first step in the second functional, once it is predicted to gain under 4 meV more in the first or 8 meV in the second (16 after its first step), and that gain is counted. One that runs out of steps may have up to 50 meV left. The size correction (after Kumagai and Oba) uses a static permittivity of 13 to 109 by axis. Of the structures in PBEsol, 16 began from random distortions on the reported site, at charges of +2 and 0, and nine of these came to no usable end. Where PBEsol left other forms near the best there, the lowest few were relaxed in r²SCAN+rVV10 too. Last, two in PBEsol began from the best structure of a nearby charge. That stage found no clearly lower state that is counted. Each of two sites of Sb had its own search through the charges. The numbers here are for the site Sb2, on which the defect costs least in r²SCAN+rVV10, to within 0.1 eV, in mid-gap.", "The levels on the other site are only for information, and are from r²SCAN+rVV10's energies in the first supercell, counted from HSE06's valence-band top. On Sb1 it costs 0.05 eV less in mid-gap, and has (+2/0) at 0.33 eV; (0/−2) at 1.19 eV.", "An electron that might trap itself beside it wasn't sought.", "This Sc has no valence electron left to give once the defect's charge is 0, so at +2 the further holes are on the host's atoms.", "Only the nearest neighbours are listed, so longer bonds may be left out.", "An element's sites are numbered in the order in which the structure lists them.", "Every value leaves out spin–orbit coupling, which in r²SCAN+rVV10 narrows the host's gap by 0.09 eV (8%).", "The host was relaxed with its symmetry kept. On a coarser k-mesh that both codes took, VASP's gap with the supercell's PAW files differs from our DFT code's in HSE06 by −0.030 eV (−2.1%), and in DD-RSH-CAM by −0.054 eV (−4.0%). The conduction-band bottom is set by our DFT code's gap, so depths below it from VASP's cells would change by as much against VASP's own.", "DD-RSH-CAM's share of exact exchange comes from the electronic permittivity in r²SCAN, and wasn't made self-consistent. Fitted to the screening in the random-phase approximation on r²SCAN's bands, its inverse range is 1.19 Å⁻¹.", "The search can still miss a lower structure. In 91 settled defects of a random sample, twelve further random starting structures at each charge that they held lowered the least energy at some Fermi level by over 0.1 eV in 11, in r²SCAN's first supercell. The median of those falls was 0.4 eV (17% of the gap), and the largest 1.9 eV. Counting unstable charges too, 27 of 424 states fell by over 0.1 eV. This record's values include no such further random structures.", "To scale any error here, 0.1 eV is 7.1% of this crystal's gap in HSE06. The tests and other runs of ours that the methods' notes cite mostly used earlier builds of the programs."], "on r²SCAN+rVV10": ["Aligned by the mean electrostatic potential, HSE06's valence-band top lies 0.21 eV below r²SCAN+rVV10's, and its conduction-band bottom 0.12 eV above r²SCAN+rVV10's, whose gap is 1.09 eV with the supercell's settings. Unless it is said below, a deep level stays put while those edges move, so its depth changes by that edge's shift.", "With r²SCAN+rVV10, VASP also relaxed the states that are stable or nearly so in a larger supercell, of 120 atoms whose images lie 16.7 Å apart, and corrected them likewise. That changed their energies by +0.06 eV at +2 and 0.00 eV at 0. In that cell they and the perfect crystal were last relaxed with four k-points in place of one, which by itself changed their energies by up to 0.01 eV. The results include those changes, while the structures are the first cell's. Any other charge takes the change of the nearest one that was repeated. Counting from the valence-band top, the first cell alone gave (+2/0) at 0.22 eV.", "The level (+2/0) takes more than one electron at once, and there the charge +1 lies at most 0.19 eV higher (which is what a free hole adds to the charge of 0), so the size of any negative U isn't known.", "At a charge of 0, it has 5 Se at 2.55 to 2.75 Å, where Sb had 5 Se at 2.60 to 2.99 Å, and lies 0.3 Å off the site. At a charge of +2, it has 7 Se at 2.68 to 2.96 Å, where Sb had 5 Se at 2.60 to 2.99 Å, and lies 0.8 Å off the site, and 2 Se atoms have moved 0.7 to 0.8 Å towards the defect's site, and two Se have formed a bond of 2.38 Å.", "At a charge of +2 at least one starting structure didn't settle, or moved atoms too far out for this cell, and is left out. Where Sc has a partly filled d or f shell, its levels are less sure, since r²SCAN misplaces such a shell. That near the valence-band top, and at so high a charge, (+2/0) may not lie in the gap at all, given the error of the correction for the cell's size.", "The level (+2/0) lies inside r²SCAN's own valence band, and would leave the gap if it moved with that edge to HSE06's.", "The chemical potentials rest on energies at 0 K in r²SCAN+rVV10, by our DFT code, of the elements, the host and any competing phases, each relaxed within its symmetry and searched for lower magnetic states in small cells. Those phases were picked from lists of known and predicted crystals by earlier calculations and learned potentials' estimates, so one may have been missed. Unmeasured cells that seem to be only the host with a little of the guest weren't counted.", "The formation energy depends only on the difference between the two chemical potentials, and other pairs may give the same."], "on HSE06": ["Our DFT code then relaxed the perfect cell and two of the defect's structures in HSE06, on the same lattice but without dispersion forces. The perfect cell's atoms moved by up to 0.03 Å, which gained 0.14 eV, and the defect's structures were given the same moves beforehand. The valence-band top and the gap of 1.44 eV are HSE06's by our DFT code for the crystal's own cell, whose atoms were relaxed likewise, but on a k-mesh and with its symmetry kept. That widened the gap by 0.03 eV.", "At each structure's end our DFT code searched for a lower electronic state, with the net spin free. The atoms were held in that search, so it can miss a state that is lower only once they have moved. For the states that count it found none more than 0.03 eV lower.", "With r²SCAN+rVV10, VASP also relaxed the states that are stable or nearly so in a larger supercell, of 120 atoms whose images lie 16.7 Å apart, and corrected them likewise. That changed their energies by +0.06 eV at +2 and 0.00 eV at 0. In that cell they and the perfect crystal were last relaxed with four k-points in place of one, which by itself changed their energies by up to 0.01 eV. HSE06 wasn't run in that cell, and its energies at those charges are given the same changes. Any other charge takes the change of the nearest one that was repeated.", "As the Fermi level rises through the gap, the defect's charge goes from +2 to 0. (+2/0) lies 0.28 eV above the valence-band top and 1.17 eV below the conduction-band bottom. It takes more than one electron at once, and there the charge +1 lies at most 0.28 eV higher (which is what a free hole adds to the charge of 0), so the size of any negative U isn't known. No negative state was found to be stable in the gap.", "Counting from the valence-band top, the study from r²SCAN+rVV10's energies, in HSE06's gap of 1.41 eV on r²SCAN's structure, has (+2/0) at 0.19 eV.", "At a charge of 0, it has 5 Se at 2.53 to 2.73 Å, where Sb had 5 Se at 2.57 to 2.98 Å, and lies 0.3 Å off the site. At a charge of +2, it has 7 Se at 2.66 to 2.95 Å, where Sb had 5 Se at 2.57 to 2.98 Å, and lies 0.8 Å off the site, and 2 Se atoms have moved 0.7 to 0.8 Å towards the defect's site, and two Se have formed a bond of 2.36 Å.", "The defect's own relaxation in HSE06 gained 0.04 eV at +2 and 0.01 eV at 0.", "At a charge of +2 at least one starting structure didn't settle, or moved atoms too far out for this cell, and is left out. Where Sc has a partly filled d or f shell, its levels are less sure, since its starting structures and spins come from semilocal functionals, and a hybrid too can misplace such a shell. That near the valence-band top, and at so high a charge, (+2/0) may not lie in the gap at all, given the error of the correction for the cell's size."], "on DD-RSH-CAM": ["Our DFT code then relaxed the perfect cell and two of the defect's structures in DD-RSH-CAM, on the same lattice but without dispersion forces. The perfect cell's atoms moved by up to 0.03 Å, which gained 0.07 eV, and the defect's structures were given the same moves beforehand. The valence-band top and the gap of 1.37 eV are DD-RSH-CAM's by our DFT code for the crystal's own cell, whose atoms were relaxed likewise, but on a k-mesh and with its symmetry kept. That widened the gap by 0.02 eV. DD-RSH-CAM's share of exact exchange falls from 100% at short range to 7% at long range, which is the inverse of the crystal's electronic permittivity, and is half way between at 0.4 Å.", "At each structure's end our DFT code searched for a lower electronic state, with the net spin free. The atoms were held in that search, so it can miss a state that is lower only once they have moved. For the states that count it found none more than 0.03 eV lower.", "With r²SCAN+rVV10, VASP also relaxed the states that are stable or nearly so in a larger supercell, of 120 atoms whose images lie 16.7 Å apart, and corrected them likewise. That changed their energies by +0.06 eV at +2 and 0.00 eV at 0. In that cell they and the perfect crystal were last relaxed with four k-points in place of one, which by itself changed their energies by up to 0.01 eV. DD-RSH-CAM wasn't run in that cell, and its energies at those charges are given the same changes. Any other charge takes the change of the nearest one that was repeated.", "As the Fermi level rises through the gap, the defect's charge goes from +2 to 0. (+2/0) lies 0.23 eV above the valence-band top and 1.14 eV below the conduction-band bottom. It takes more than one electron at once, and there the charge +1 lies at most 0.23 eV higher (which is what a free hole adds to the charge of 0), so the size of any negative U isn't known. No negative state was found to be stable in the gap.", "Counting from the valence-band top, the study from r²SCAN+rVV10's energies, in HSE06's gap of 1.4 eV, has (+2/0) at 0.19 eV. That puts (+2/0) 1.22 eV below HSE06's conduction-band bottom.", "At a charge of 0, it has 5 Se at 2.54 to 2.74 Å, where Sb had 5 Se at 2.57 to 2.98 Å, and lies 0.3 Å off the site. At a charge of +2, it has 7 Se at 2.67 to 2.95 Å, where Sb had 5 Se at 2.57 to 2.98 Å, and lies 0.8 Å off the site, and 2 Se atoms have moved 0.7 to 0.8 Å towards the defect's site, and two Se have formed a bond of 2.36 Å.", "The defect's own relaxation in DD-RSH-CAM gained 0.03 eV at +2 and 0.01 eV at 0.", "At a charge of +2 at least one starting structure didn't settle, or moved atoms too far out for this cell, and is left out. Where Sc has a partly filled d or f shell, its levels are less sure, since its starting structures and spins come from semilocal functionals, and a hybrid too can misplace such a shell. That near the valence-band top, and at so high a charge, (+2/0) may not lie in the gap at all, given the error of the correction for the cell's size."]}, "run_times": ["HSE06 single point, with a search for lower states, in our DFT code (60 atoms): 223 s on 8 vCPUs (AMD EPYC).", "HSE06 relaxation, with a search for lower states, in our DFT code, 3 runs (60 atoms): 258 to 1,118 s each on 8 vCPUs (AMD EPYC, Intel Xeon).", "HSE06 band edges of the host in our DFT code (20 atoms): 21 s on 16 vCPUs (AMD EPYC).", "HSE06 relaxation of the host's own cell in our DFT code (20 atoms): 90 s on 8 vCPUs (AMD EPYC).", "HSE06 band edges of the host in our DFT code (20 atoms): 42 s on 8 vCPUs (Intel Xeon).", "DD-RSH-CAM single point, with a search for lower states, in our DFT code (60 atoms): 271 s on 8 vCPUs (AMD EPYC).", "DD-RSH-CAM relaxation, with a search for lower states, in our DFT code, 3 runs (60 atoms): 269 to 646 s each on 8 vCPUs (AMD EPYC, Intel Xeon).", "DD-RSH-CAM band edges of the host in our DFT code (20 atoms): 33 s on 16 vCPUs (AMD EPYC).", "DD-RSH-CAM relaxation of the host's own cell in our DFT code (20 atoms): 147 s on 8 vCPUs (AMD EPYC).", "DD-RSH-CAM band edges of the host in our DFT code (20 atoms): 92 s on 8 vCPUs (AMD EPYC).", "HSE06 single point of a reference in our DFT code, 2 runs (2 atoms): 18 s each on 8 vCPUs (AMD EPYC).", "r²SCAN+rVV10 single point, with a search for lower states, in our DFT code, 3 runs (60 atoms): 55 to 138 s each on 8 vCPUs (AMD EPYC, Intel Xeon).", "r²SCAN+rVV10 single point of a reference in our DFT code, 2 runs (2 atoms): 8 to 10 s each on 8 vCPUs (AMD EPYC)."]}